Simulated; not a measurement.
{"formula": "MnFe3B4", "space_group": "Pm", "property": "surface energy and work function", "of": {"face": "(0 0 1)", "terminations": ["Fe, with B at 0.78 Å, B at 1.16 Å and Mn at 1.95 Å beneath it as cut", "Fe, with B at 0.78 Å, B at 1.17 Å, Fe at 1.96 Å and Mn at 2.77 Å beneath it as cut"]}, "method": {"name": "r²SCAN on a slab", "program": "dft", "known_error": "In our r²SCAN tests on four faces of Fe and Ni, work functions were 0.25 to 1.0 eV too low, and Fe's mean surface energy matched measurement; other magnets' are untested."}, "notes": ["The slab was started in the crystal's magnetic order, and no other was tried at the face.", "The surface stress is rough: in our test on one face of a metal, it went from 0.8 to 1.9 N/m with the mesh and the thickness.", "The moments are sizes, for each element's outermost atoms, however deep those lie. Each is within a sphere whose radius is about 0.4 of its atom's shortest bond, so a change in that bond at the face changes the value by that alone.", "The cut breaks 50.0 Fe–B (2.15 to 2.19 Å), 33.4 Fe–Fe (2.63 to 2.64 Å) and 8.3 Mn–Fe (2.94 Å) bonds per nm², for the two new faces together.", "The slab's two sides differ, so its energy and stress are their means, and any pair of numbers is in the order of the terminations.", "The slab is bare and stoichiometric. A learned potential (PET-OMat) chose its cut and starting positions, from which r²SCAN relaxed it, with its middle held. A reconstruction may have been missed, and no other thickness was tried.", "The remaining notes are on the crystal's structure and ground state.", "r²SCAN puts the magnetic metals Cr, Fe and Co too low in energy beside many of their compounds, so one that has been made can seem unstable, most of all where that element is among its competing phases.", "r²SCAN can give a metal moments that are too large, or that the real one lacks, and can choose the wrong order."], "caution": "The crystal's structure or ground state is in some doubt; see the notes after the results.", "structure": {"cell": {"a": 4.094, "b": 2.929, "c": 5.502, "beta": 89.77}, "sites": [["Mn", "1a", 0, 0, 0], ["Fe", "1a", 0.2592, 0, 0.4972], ["Fe", "1b", 0.5006, 0.5, 0.8524], ["Fe", "1b", 0.7615, 0.5, 0.3536], ["B", "1a", 0.4957, 0, 0.142], ["B", "1a", 0.7672, 0, 0.6395], ["B", "1b", 0.2685, 0.5, 0.2123], ["B", "1b", 0.9941, 0.5, 0.7104]], "relaxed_in": "r²SCAN", "starting_structure": "a calculated one from the Open Quantum Materials Database", "slab": {"atoms": 16, "thickness_A": 11.0, "surface_cell": {"a": 2.93, "b": 4.09, "gamma": 90.0}}}, "values": {"mean_surface_energy_J_per_m2": 2.83, "work_function_eV": [3.71, 3.82], "mean_tensile_surface_stress_averaged_over_directions_N_per_m": 0.2, "outer_atoms_move_out_from_slab_middle_A": [{"Fe": -0.28}, {"Fe": -0.28}], "moment_within_spheres_of_topmost_atoms_μB": [{"Fe": 2.28, "Mn": 2.05}, {"Fe": 2.3, "Mn": 2.45}], "their_moment_within_spheres_in_the_crystal_μB": [{"Fe": 2.08, "Mn": 2.43}, {"Fe": 2.19, "Mn": 2.43}]}, "ground_state": {"method": "r²SCAN", "program": "dft", "energy_above_hull_meV_per_atom": 22, "magnetic_order": "ferromagnetic"}, "notes_on_the_results": {"notes": ["The remaining notes are on the crystal's structure and ground state.", "Another structure of this formula, one built by analogy with a form of W₃MnB₄, in space group Pmm2, lies 21 meV per atom below the crystal."]}, "run_times": {"this_property": ["The learned potential PET-OMat, first guess at the structure, which DFT may not use (8 atoms): 6 s on 4 vCPUs (AMD EPYC).", "The learned potential PET-OMat, screening and relaxations of candidate slabs, 3 runs (at most 96 atoms): from 37 s (1 face) to 2.4 min (15 faces) on 16 vCPUs, summing to 3.7 min.", "r²SCAN relaxation in a fixed cell, 4 runs (spin-polarised, cell with vacuum, 6 steps): from 57 s (16 atoms, 117 k-points) to 6.2 min (48 atoms, 45 k-points) on 16 vCPUs (Intel Xeon), summing to 10 min.", "r²SCAN single point, 7 runs (spin-polarised): from 64 s (8 atoms, 3,040 k-points) to 5.3 min (48 atoms, 98 k-points, cell with vacuum) on 16 vCPUs (Intel Xeon), summing to 17 min.", "Together these used 8.1 vCPU-hours.", "These runs were for 4 cuts of its faces together."]}}